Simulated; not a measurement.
{"material": "amorphous SiO₂/largely crystalline HfO₂ with an oxide layer of 50% Ra and 50% Yb", "family": "dipole layers between amorphous silica and largely crystalline hafnia", "design": {"dopant": "Yb", "codopant": "Ra", "share": 50}, "added_cations_1e14_per_cm2": {"Ra": 3.63, "Yb": 3.63}, "method": "Learned potentials made this structure. NEP89 quenched the two films, and PET-MAD relaxed them, and then, with every mass set to 25 u, melted the middle of the stack at 5000 K, held it at 3200 K for 4.5 ps, cooled it to 1400 K in 9 ps and then to 100 K, and relaxed it. r²SCAN in VASP at 420 eV (PAW, Γ point, dipole correction) then relaxed it for up to 12 steps, towards 0.12 eV/Å. Atoms tagged 0 stayed where the potentials put them, and those tagged 2 moved as one body. A threshold shift is the vacuum step of a blank, which is the same stack with a layer of HfO₂, less this stack's. The learned potential is poor for open 4f shells, so it melted Lu in place of Yb, and only the DFT relaxation tells the two apart. There Yb is trivalent, with its 4f electrons held in the core, so their levels are left out of the gap. Our DFT code has no PAW file of Eu, Gd or Yb with 4f in the core, so VASP calculated these cells. The undoped ones are our DFT code's.", "check_against_measurements": "This method missed its check: for six elements, differences between mean shifts were 0.32 V off, where 0.25 was allowed and predicting no change gives 0.44. That supports a large change's direction, and not its size. The other quantities are unchecked. No measured shift was compared for Ra. No measured shift was compared for Yb.", "limits": "There is no silicon channel, gate metal or fixed charge, and the layer was put at the interface by hand. The potentials have no explicit long-range electrostatics. PET-MAD's energies favour large dipoles more than r²SCAN's do, so it probably exaggerates differences between layers. The slab's free faces can set its gap. The melt's height is fixed by an assumed volume for each oxide, which the added thickness mostly repeats.", "note": "This is one small glass. Its step scatters from glass to glass by 0.6 to 1.2 V, depending on the layer, so only the mean of many is a prediction. A state's shares are of its weight inside VASP's PAW spheres, and another division would give other shares.", "zero_of_the_shifts": "The blank only adds HfO₂ to HfO₂, which should shift nothing, yet its vacuum step lies 0.26 ± 0.05 V from that of the stack with no layer, for an unknown cause. So the zero of these shifts is unsure by about that much, and those from the blank were mostly more negative than the measured ones.", "threshold_shift_of_all_cells_V": {"mean": -0.791, "standard_error": 0.085, "cells": 128, "mean_from_the_stack_with_no_layer": -0.526}, "r2SCAN": {"vacuum_step_hafnia_less_silica_eV": -1.553, "slab_gap_eV": 3.374, "highest_filled_state_shares": {"Si": 0.0, "O": 0.91, "Hf": 0.06, "Yb": 0.01, "Ra": 0.02}, "lowest_empty_state_shares": {"Si": 0.0, "O": 0.2, "Hf": 0.79, "Yb": 0.0, "Ra": 0.01}, "threshold_shift_V": -0.299, "largest_force_left_eV_per_angstrom": 0.242, "dopants": {"Ra": {"effective_coordination_number": 6.11, "oxygen_bond_angstrom": 2.813, "share_of_its_oxygens_on_Si": 0.08, "share_of_its_oxygens_on_Hf": 0.96}, "Yb": {"effective_coordination_number": 5.05, "oxygen_bond_angstrom": 2.21, "share_of_its_oxygens_on_Si": 0.41, "share_of_its_oxygens_on_Hf": 0.65}}, "Si_O_Si_bridges": 44, "oxygens_on_one_Si": 8, "O_O_bonds": 0}, "structure_from_the_learned_potentials": {"cell_angstrom": [10.5, 10.5, 30.0], "elements": "Si Si Si O O O O O Si O O O O O O O O O Si O Si O O O Si O O O O O Si O Si O O Si Si O Si Si Si O O O Si O O O Si O O Si O Si Si O O O O O O O O Si O O O Si Si O Si Si Hf O O Hf Hf O Hf O O O O O O Hf O Hf O Hf Hf O O Hf Hf O O O O Hf O O Hf O O O O Hf Hf Hf O Hf O O O O O Hf O O O O O Hf O Hf Hf O Hf O O O Hf O Hf O O O O O Hf O O O O Yb Yb O O O Ra Ra O O Ra O Yb Ra O O Yb O", "tags": "101000110010010110110100101010110101100011110110011011010001100101011000122122212221121222221212122211121121112211112121112121221111222221211121111111111111111111", "positions_angstrom": [[4.494, 8.32, 12.941], [5.356, 6.507, 6.07], [5.527, 1.579, 9.379], [4.18, 5.397, 5.909], [1.628, 4.806, 5.838], [1.114, 8.47, 8.004], [4.66, 2.404, 10.526], [2.587, 3.406, 11.821], [8.049, 5.33, 6.282], [6.78, 2.412, 8.735], [1.682, 10.068, 12.763], [6.089, 2.103, 6.218], [2.906, 4.525, 8.134], [3.699, 1.222, 12.482], [0.042, 10.028, 6.206], [5.776, 9.032, 12.192], [1.324, 5.616, 10.108], [6.75, 5.894, 5.477], [2.806, 5.61, 9.401], [7.905, 9.616, 10.855], [1.043, 8.726, 6.412], [5.737, 8.051, 9.845], [2.514, 9.02, 5.853], [9.442, 9.755, 8.538], [0.532, 1.705, 9.741], [4.476, 9.098, 7.756], [2.442, 0.761, 14.965], [7.927, 3.803, 6.79], [7.428, 1.673, 11.466], [8.487, 1.21, 6.987], [0.043, 4.723, 10.632], [2.088, 1.336, 10.216], [0.017, 8.71, 9.162], [8.604, 7.284, 13.504], [3.513, 2.834, 6.196], [2.958, 0.21, 13.533], [8.582, 0.548, 11.436], [0.571, 7.324, 5.752], [4.574, 1.642, 6.57], [4.758, 7.742, 8.59], [3.166, 2.071, 11.158], [9.873, 0.912, 10.511], [5.698, 0.124, 10.019], [5.047, 7.11, 13.812], [0.358, 5.767, 6.191], [0.399, 3.211, 10.269], [0.978, 9.065, 10.44], [5.62, 6.753, 7.653], [9.351, 6.058, 8.716], [3.173, 8.144, 11.939], [9.143, 4.927, 9.809], [4.083, 9.208, 6.176], [10.121, 5.221, 12.106], [9.987, 6.532, 13.074], [9.804, 0.37, 7.41], [9.631, 7.419, 9.531], [4.896, 7.964, 5.451], [0.142, 5.61, 7.812], [4.504, 1.344, 8.174], [9.1, 0.236, 12.909], [4.926, 4.237, 12.842], [0.369, 1.413, 8.114], [4.37, 0.25, 5.752], [3.49, 4.72, 12.229], [9.456, 5.36, 5.455], [2.688, 5.412, 13.445], [3.315, 7.041, 8.757], [1.596, 8.677, 11.893], [6.329, 9.305, 10.688], [8.207, 6.273, 7.602], [3.06, 4.377, 6.51], [7.349, 2.369, 7.199], [7.202, 2.36, 15.654], [9.963, 5.151, 24.493], [6.466, 7.958, 24.548], [0.23, 6.295, 18.78], [1.216, 9.109, 24.117], [9.965, 10.401, 24.494], [8.213, 3.858, 24.122], [6.78, 3.966, 19.836], [1.215, 7.639, 22.727], [1.213, 5.114, 22.535], [2.963, 5.151, 24.488], [7.76, 2.873, 17.725], [1.126, 4.334, 19.169], [2.965, 1.275, 23.018], [9.356, 3.718, 20.439], [8.216, 9.108, 24.121], [6.461, 2.708, 24.549], [6.464, 1.272, 23.024], [1.214, 3.859, 24.116], [8.212, 2.387, 22.735], [6.521, 1.383, 20.759], [2.965, 6.525, 23.018], [8.224, 5.378, 20.471], [4.723, 10.364, 22.536], [8.524, 5.707, 18.491], [2.965, 7.961, 24.544], [4.72, 5.115, 22.537], [4.715, 3.859, 24.119], [5.653, 3.77, 16.291], [4.919, 8.518, 18.737], [3.571, 7.268, 18.107], [8.215, 7.638, 22.732], [7.353, 5.754, 16.087], [2.692, 1.536, 20.871], [8.214, 5.112, 22.538], [6.778, 4.749, 17.726], [1.913, 6.254, 15.106], [9.134, 9.924, 17.206], [4.717, 7.639, 22.73], [9.962, 1.273, 23.021], [2.815, 8.954, 17.173], [5.154, 5.776, 18.469], [0.528, 0.162, 17.372], [10.167, 1.515, 20.699], [8.214, 10.362, 22.539], [8.12, 2.184, 19.68], [6.464, 5.149, 24.496], [9.869, 6.513, 20.782], [3.943, 3.629, 19.802], [5.846, 1.352, 14.677], [1.213, 10.364, 22.534], [1.501, 9.67, 15.89], [9.968, 7.96, 24.544], [4.556, 1.832, 20.177], [4.718, 9.109, 24.119], [1.212, 2.388, 22.727], [0.801, 3.211, 20.715], [7.706, 8.692, 16.266], [4.434, 1.206, 18.395], [3.334, 6.428, 20.851], [6.466, 6.522, 23.022], [4.715, 2.389, 22.729], [9.964, 6.524, 23.02], [6.465, 10.399, 24.497], [2.966, 10.401, 24.487], [9.736, 8.105, 18.118], [2.962, 2.711, 24.542], [1.846, 7.307, 19.06], [4.799, 5.311, 20.43], [8.316, 0.362, 18.81], [9.965, 2.71, 24.546], [0.602, 6.012, 16.848], [6.516, 6.431, 20.924], [5.945, 5.278, 14.541], [5.983, 2.341, 12.77], [10.121, 8.991, 15.455], [2.069, 8.095, 14.779], [8.365, 0.723, 15.789], [1.365, 9.78, 19.847], [3.076, 3.212, 17.166], [10.452, 5.974, 14.52], [7.272, 3.544, 14.081], [6.96, 9.016, 20.163], [3.386, 6.016, 16.47], [9.147, 6.923, 16.134], [5.251, 9.868, 16.466], [0.549, 7.628, 12.505], [3.749, 5.38, 10.736], [8.442, 9.337, 14.2], [4.074, 9.592, 13.915]]}, "structure_after_r2SCAN": {"cell_angstrom": [10.5, 10.5, 30.0], "elements": "Si Si Si O O O O O Si O O O O O O O O O Si O Si O O O Si O O O O O Si O Si O O Si Si O Si Si Si O O O Si O O O Si O O Si O Si Si O O O O O O O O Si O O O Si Si O Si Si Hf O O Hf Hf O Hf O O O O O O Hf O Hf O Hf Hf O O Hf Hf O O O O Hf O O Hf O O O O Hf Hf Hf O Hf O O O O O Hf O O O O O Hf O Hf Hf O Hf O O O Hf O Hf O O O O O Hf O O O O Yb Yb O O O Ra Ra O O Ra O Yb Ra O O Yb O", "tags": "101000110010010110110100101010110101100011110110011011010001100101011000122122212221121222221212122211121121112211112121112121221111222221211121111111111111111111", "positions_angstrom": [[4.52, 8.228, 12.883], [5.356, 6.507, 6.07], [5.552, 1.537, 9.374], [4.18, 5.397, 5.909], [1.628, 4.806, 5.838], [1.114, 8.47, 8.004], [4.686, 2.305, 10.559], [2.592, 3.321, 11.789], [8.049, 5.33, 6.282], [6.78, 2.412, 8.735], [1.694, 9.964, 12.794], [6.089, 2.103, 6.218], [2.906, 4.525, 8.134], [3.694, 1.127, 12.512], [0.042, 10.028, 6.206], [5.773, 9.02, 12.159], [1.339, 5.597, 10.105], [6.75, 5.894, 5.477], [2.82, 5.599, 9.398], [7.942, 9.564, 10.842], [1.043, 8.726, 6.412], [5.748, 8.012, 9.838], [2.514, 9.02, 5.853], [9.442, 9.755, 8.538], [0.558, 1.668, 9.746], [4.476, 9.098, 7.756], [2.5, 0.614, 15.01], [7.927, 3.803, 6.79], [7.454, 1.62, 11.377], [8.487, 1.21, 6.987], [0.061, 4.686, 10.61], [2.104, 1.266, 10.212], [0.017, 8.71, 9.162], [8.596, 7.238, 13.408], [3.513, 2.834, 6.196], [2.987, 0.081, 13.561], [8.606, 0.496, 11.431], [0.571, 7.324, 5.752], [4.574, 1.642, 6.57], [4.758, 7.742, 8.59], [3.182, 1.97, 11.176], [9.922, 0.865, 10.54], [5.745, 0.06, 9.942], [5.091, 6.961, 13.654], [0.358, 5.767, 6.191], [0.425, 3.186, 10.221], [0.977, 9.037, 10.441], [5.62, 6.753, 7.653], [9.351, 6.058, 8.716], [3.194, 8.085, 11.877], [9.155, 4.91, 9.792], [4.083, 9.208, 6.176], [10.123, 5.143, 12.09], [9.974, 6.473, 13.033], [9.804, 0.37, 7.41], [9.631, 7.417, 9.523], [4.896, 7.964, 5.451], [0.142, 5.61, 7.812], [4.504, 1.344, 8.174], [9.062, 0.203, 12.929], [4.873, 4.124, 12.87], [0.369, 1.413, 8.114], [4.37, 0.25, 5.752], [3.486, 4.641, 12.181], [9.456, 5.36, 5.455], [2.622, 5.375, 13.314], [3.315, 7.041, 8.757], [1.613, 8.602, 11.876], [6.363, 9.265, 10.669], [8.207, 6.273, 7.602], [3.06, 4.377, 6.51], [7.349, 2.369, 7.199], [7.28, 2.208, 15.547], [10.113, 4.805, 24.415], [6.616, 7.612, 24.47], [0.335, 6.065, 18.692], [1.366, 8.763, 24.04], [10.115, 10.055, 24.416], [8.363, 3.513, 24.044], [6.774, 3.704, 19.77], [1.365, 7.294, 22.649], [1.363, 4.769, 22.457], [3.113, 4.806, 24.411], [7.811, 2.652, 17.656], [1.133, 4.068, 19.11], [3.115, 0.93, 22.941], [9.341, 3.426, 20.338], [8.366, 8.762, 24.044], [6.611, 2.363, 24.471], [6.614, 0.926, 22.946], [1.364, 3.514, 24.039], [8.362, 2.042, 22.658], [6.637, 1.126, 20.725], [3.115, 6.18, 22.941], [8.289, 5.116, 20.373], [4.873, 10.019, 22.458], [8.576, 5.434, 18.416], [3.115, 7.616, 24.466], [4.87, 4.77, 22.459], [4.865, 3.513, 24.041], [5.717, 3.505, 16.242], [5.069, 8.133, 18.568], [3.65, 7.045, 17.887], [8.365, 7.292, 22.655], [7.298, 5.593, 16.085], [3.035, 0.937, 20.859], [8.364, 4.766, 22.461], [6.781, 4.486, 17.673], [1.896, 6.093, 15.022], [9.176, 9.722, 17.188], [4.867, 7.294, 22.653], [10.112, 0.927, 22.944], [2.882, 8.77, 17.116], [5.058, 5.372, 18.377], [0.555, -0.045, 17.37], [10.34, 1.301, 20.685], [8.364, 10.017, 22.461], [8.151, 1.91, 19.57], [6.614, 4.804, 24.418], [10.007, 6.111, 20.718], [3.833, 3.394, 19.98], [6.018, 1.156, 14.524], [1.363, 10.019, 22.457], [1.53, 9.52, 15.89], [10.118, 7.615, 24.467], [4.689, 1.662, 20.162], [4.868, 8.763, 24.042], [1.362, 2.042, 22.65], [0.763, 3.107, 20.722], [7.778, 8.488, 16.244], [4.624, 1.192, 18.334], [3.389, 6.148, 20.883], [6.616, 6.177, 22.945], [4.865, 2.044, 22.652], [10.114, 6.178, 22.943], [6.615, 10.053, 24.42], [3.116, 10.056, 24.41], [9.83, 7.841, 18.064], [3.112, 2.366, 24.465], [1.999, 6.987, 18.956], [4.828, 5.05, 20.369], [8.34, 0.09, 18.803], [10.115, 2.365, 24.468], [0.708, 5.741, 16.783], [6.601, 6.14, 20.856], [5.829, 5.155, 14.584], [6.024, 2.273, 12.707], [10.15, 8.863, 15.428], [2.045, 7.929, 14.772], [8.394, 0.543, 15.815], [1.439, 9.521, 19.803], [3.076, 3.142, 17.227], [10.418, 5.902, 14.488], [7.266, 3.468, 14.033], [6.881, 8.8, 20.263], [3.559, 5.826, 16.199], [9.122, 6.725, 16.147], [5.329, 9.832, 16.5], [0.571, 7.535, 12.462], [3.786, 5.307, 10.7], [8.428, 9.255, 14.21], [4.088, 9.441, 13.921]]}, "run_times": ["melt and quench of 2 cells with the learned potential PET-MAD, 64 runs (162 atoms): 2,057 to 6,083 s each on 4 vCPUs (AMD EPYC, Intel Xeon).", "r²SCAN relaxation in VASP, 128 runs (162 atoms): 1,213 to 7,098 s each on 16 vCPUs (AMD EPYC, Intel Xeon).", "HSE06 single point in VASP, 4 runs (162 atoms): 1,849 to 2,240 s each on 16 vCPUs (AMD EPYC, Intel Xeon)."]}